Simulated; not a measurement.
{"formula": "Tl5CeSe4", "space_group": "C2/m", "property": "altermagnetism and spin splitting", "method": {"name": "r²SCAN+rVV10", "program": "dft", "known_error": "Its classing of a given order agreed with a second analysis for all 137 antiferromagnets in our tests, so it is as sure as the calculated order and structure."}, "notes": ["The values leave out spin–orbit coupling.", "The remaining notes are on the crystal's structure and ground state.", "r²SCAN leaves the 4f electron of trivalent Ce at the Fermi level, which can make an insulator a metal. A partly filled 4f shell has several states in r²SCAN, and a calculation can end in one that is up to 0.1 eV per atom above the lowest.", "r²SCAN+rVV10 can give a metal moments that are too large, or that the real one lacks, and can choose the wrong order."], "caution": "The crystal's structure or ground state is in some doubt; see the notes after the results.", "structure": {"cell": {"a": 18.749, "b": 4.371, "c": 8.485, "beta": 116.34}, "sites": [["Tl", "2a", 0, 0, 0], ["Tl", "4i", 0.2903, 0, 0.1838], ["Tl", "4i", 0.3514, 0, 0.719], ["Ce", "2c", 0, 0, 0.5], ["Se", "4i", 0.1642, 0, 0.5382], ["Se", "4i", 0.4556, 0, 0.2337]], "relaxed_in": "r²SCAN+rVV10", "starting_structure": "a calculated one from the Alexandria database"}, "values": {"is_altermagnet": false, "largest_spin_moment_within_a_sphere_μB": 0.97}, "ground_state": {"method": "r²SCAN+rVV10", "program": "dft", "energy_above_hull_meV_per_atom": 16, "magnetic_order": "antiferromagnetic", "kind_of_order_is_decided_in_this_method": false}, "notes_on_the_results": {"notes": ["In the calculated order, spins are parallel out to 4.37 Å, and opposed in all of the Ce–Ce pairs at 8.49 Å and in none at 8.74 Å. The real crystal's pattern can be another.", "It isn't an altermagnet, since a translation takes one spin's atoms to the other's, which makes the two spins' bands the same at every k-point. None of the orders that were searched is one.", "The remaining notes are on the crystal's structure and ground state.", "The magnetic order is undecided, since the lowest states are too close to rank with confidence.", "Spin–orbit coupling takes the ground state's density of states at the Fermi level from 0.24 to 0.43 per eV per atom."]}}